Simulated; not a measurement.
{"formula": "Na2MgSi5O12", "space_group": "P2/c", "property": "point defect", "of": {"defect": "Al on Mg's site"}, "method": {"name": "r²SCAN supercell at one k-point, searched from several starting structures in PBEsol, corrected for its size, and set against HSE06's band edges", "program": "VASP 6.6.1, with our DFT code for the band edges and the permittivity, and pydefect 0.10.1 for the correction"}, "notes": ["Charges from +1 to −1 were calculated, in a supercell of 120 atoms whose images lie 10.1 Å apart. There, at one mean-value k-point, away from Γ, VASP relaxed eleven defect structures with PBEsol, and then, with r²SCAN, the best at each charge that the defect held. A relaxation stops, often at its first step in the second functional, once it is predicted to gain under 4 meV more in the first or 8 meV in the second, and that gain is counted. One that runs out of steps may have up to 50 meV left. The size correction (after Kumagai and Oba) uses a static permittivity of 6.5 to 7.7 by axis.", "The remaining notes are on the crystal's structure and ground state.", "The gap in r²SCAN is typically 20 to 30% too narrow, by our tests."], "caution": "Some of these results are doubtful; see the notes after them.", "values": {"host_band_gap_eV": 7.0, "stable_charges": [1, 0], "further_charges_may_be_stable": true, "transition_levels": [{"charges": "+1/0", "above_valence_band_eV": null, "below_conduction_band_eV": null}], "formation_energy_with_fermi_level_at_valence_band_top_eV": {"+1": -3.15, "0": null, "-1": 10.56}, "formation_energy_with_fermi_level_in_mid_gap_eV": 0.35, "growth_for_these_energies": {"favours_the_defect": "most", "chemical_potentials_from_elements_at_0_K_eV": {"Al": -1.98, "Mg": -1.75}, "in_equilibrium_with": ["the phases into which the crystal would decompose, in its place", "elemental Si", "solid SiO₂ from the Materials Project", "solid Na₂Mg₂Si₆O₁₅", "solid NaAlSi₃O₈ from the Materials Project"]}, "unpaired_electrons": {"+1": 0, "0": 1}}, "structure": {"cell": {"a": 5.272, "b": 8.629, "c": 9.236, "beta": 104.62}, "sites": [["Na", "2e", 0, 0.052, 0.25], ["Na", "2f", 0.5, 0.4571, 0.25], ["Mg", "2e", 0, 0.6553, 0.25], ["Si", "2f", 0.5, 0.8469, 0.25], ["Si", "4g", 0.1989, 0.3351, 0.4628], ["Si", "4g", 0.3182, 0.1515, 0.0448], ["O", "4g", 0.0854, 0.2472, 0.0924], ["O", "4g", 0.1929, 0.4942, 0.9018], ["O", "4g", 0.2606, 0.1558, 0.8621], ["O", "4g", 0.3004, 0.307, 0.6439], ["O", "4g", 0.3168, 0.0151, 0.6243], ["O", "4g", 0.3994, 0.2336, 0.3872]], "relaxed_in": "r²SCAN", "starting_structure": "a measured one from the Crystallography Open Database"}, "ground_state": {"method": "r²SCAN", "program": "our DFT code", "energy_above_hull_meV_per_atom": 13, "magnetic_order": "none"}, "notes_on_the_results": {"notes": ["Aligned by the mean electrostatic potential, HSE06's valence-band top lies 0.86 eV below r²SCAN's, and its conduction-band bottom 0.22 eV above r²SCAN's, whose gap is 5.92 eV with the supercell's settings. Unless it is said below, a deep level stays put while those edges move, so its depth changes by that edge's shift.", "It isn't known whether the defect can turn negative.", "At a charge of +1, it has 6 O at 1.85 to 2.12 Å, where Mg had 6 O at 1.99 to 2.21 Å. At a charge of 0 the defect has the localised electron. 34% of its orbital is on one Si, with 40% in all on two O nearby. The Si's 4 bonds to O, of 1.61 to 1.67 Å, lengthen by between 0.06 and 0.14 Å. The Si moves 0.31 Å relative to those neighbours.", "These energies put the crystal 13 meV per atom above its competing phases of other formulas, which is within the functional's error, so it is taken as level with them, which narrows the chemical potentials' range or fixes them.", "The following capture's numbers are only for information, and aren't settled, since the energy of one of its two charges isn't. At a charge of 0 the defect can capture a hole from the valence-band top, which frees 5.75 eV. The atoms then move, by 3.7 amu^½ Å in mass-weighted distance, and give 2.83 eV to phonons, so the emission peaks at 2.92 eV. Of that relaxation, 0.38 eV is the correction for the cell's size, mostly for the ions' polarisation beyond it. The motion and its forces are only those within the cell. By the forces that set off that motion, the phonons' mean energy is 69 meV, and so the Huang–Rhys factor is 41. That makes the band 1.04 eV wide at half its height in the cold, and 1.11 eV at 300 K. The two states' parabolas cross 0.75 eV up, which is the classical barrier to capture without light. Any error in HSE06's gap passes into these energies.", "At a charge of 0 the electron is loosely trapped. In our tests such ones came out up to 1.1 eV deeper than in HSE06, so that charge's energy and levels aren't settled.", "These numbers aren't settled, and are only for information. With the Fermi level at the valence-band top, the formation energy came out at 2.60 eV at a charge of 0. A localised carrier's energy is from an orbital of the distorted cell without it, and moves with its band edge from r²SCAN to HSE06. Counted from the valence-band top, the runs put the level (+1/0) at 5.75 eV.", "O₂ is taken as no richer than at 1000 K and 1 bar, and all else is at 0 K. With the Fermi level less than 3.15 eV above the valence-band top its energy is below zero, so it would form until it had pushed the Fermi level back.", "Only the nearest neighbours are listed, so longer bonds may be left out. HSE06 often makes so wide a gap too narrow, by a few tenths of an eV or, in the widest, by over 2 eV, so levels may lie further from one edge or both than is given, and one just inside the true gap may be missed. The edges' error also passes into the formation energies of charged states, and of those with a shallow or localised carrier."], "on_the_method": {"known_error": "Twenty donors' levels were 0.15 eV from measured ones on average, but the seven deeper than 0.1 eV were 0.4 off and the worst 1.4; formation energies were 0.5 eV off for Schottky and Frenkel pairs, nearly all in halides, and a like calculation of neutral oxygen vacancies was 0.8 eV off."}}, "run_times": {"this_property": ["Our DFT code, r²SCAN single point (40 atoms, 24 k-points): 16 s on 4 vCPUs (AMD EPYC).", "Our DFT code, HSE06 single point with band energies (40 atoms, 16 k-points, bands at 1 k-point): 2.4 min on 16 vCPUs (Intel Xeon).", "Our DFT code, r²SCAN single point with band energies (40 atoms, 54 k-points, bands at 4 k-points): 10 s on 16 vCPUs (Intel Xeon).", "Our DFT code, r²SCAN DFPT Γ-point phonons, permittivity and Born charges with their ground state (40 atoms, 24 k-points, further k-points of its own for the field's response): 1.7 min on 16 vCPUs (AMD EPYC).", "pydefect, finite-size charge corrections, 16 runs: 2 to 5 s each on 4 vCPUs (AMD EPYC), summing to 54 s.", "Its runs, timed or not, include those on the perfect crystal, and any on an element, but not those behind its hull of competing phases."]}}